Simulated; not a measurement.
{"formula": "LiNbO3", "space_group": "Pbcm", "property": "band gap", "method": {"name": "HSE06, without phonons or spin–orbit coupling, but for the values that name the coupling", "program": "dft"}, "notes": ["HSE06's band edges were sought on its k-mesh, at points where the ground state's bands lie at or near their edges, and where its own levels pointed to a narrower gap. So a place that symmetry doesn't fix is usually taken from those bands, and is only rough.", "Coordinates of k are in the reciprocal axes of the conventional cell."], "values": {"band_gap_eV": 4.31, "gap_type": "indirect", "valence_top_at": "near k = (0.35, 0, 0)", "conduction_bottom_at": "zone-boundary point k = (0.5, 0.5, 0)", "least_direct_gap_eV": 4.38, "least_direct_gap_at": "near k = (0.21, 0.2, 0)", "band_gap_with_spin_orbit_eV": 4.31}, "measured": ["Measured on LiNbO3 (R3c): band gap 4.0 eV (approximate).", "Measured on LiNbO3 (R3c): band gap 4.19 eV (ultraviolet reflectivity).", "Measured on LiNbO3 (R3c): optical gap 3.8 eV (optical absorption).", "Measured on LiNbO3 (R3c): smallest direct gap 3.8 eV (single crystal, optical absorption).", "Measured on LiNbO3 (R3c): smallest direct gap 4.12 eV (optical absorption).", "Measured on LiNbO3 (R3c): smallest direct gap 4.3 eV (single crystal, 298 K, direct transition)."], "structure": {"cell": {"a": 5.206, "b": 5.458, "c": 14.953}, "sites": [["Li", "4c", 0.2395, 0.25, 0], ["Li", "4d", 0.2452, 0.2324, 0.25], ["Nb", "8e", 0.2582, 0.7464, 0.1252], ["O", "4c", 0.8685, 0.25, 0], ["O", "4d", 0.3676, 0.8177, 0.25], ["O", "8e", 0.0651, 0.0317, 0.6556], ["O", "8e", 0.4321, 0.0877, 0.0949]], "relaxed_in": "r²SCAN", "starting_structure": "a calculated one from the Materials Project"}, "ground_state": {"method": "r²SCAN", "program": "dft", "energy_above_hull_meV_per_atom": 29, "band_gap_eV": 3.32, "magnetic_order": "none"}, "notes_on_the_results": {"notes": ["Spin–orbit coupling doesn't change the gap in r²SCAN on this structure, and so is taken not to change HSE06's.", "The remaining notes are on the crystal's structure and ground state.", "The crystal lies 29 meV per atom above another structure of this formula, a measured one (COD 2101175) in space group R3c."], "on_the_method": {"known_error": "In our tests on 35 oxides of early transition metals to which it gave over 4 eV, HSE06's gap was always wider than the measured one, mostly an edge of absorption, by 1.0 eV on average."}}, "run_times": {"this_property": ["HSE06 single point with band energies (40 atoms, 12 k-points, bands at 10 k-points): 33 s on 16 vCPUs (AMD EPYC).", "r²SCAN+SOC single point with band energies (40 atoms, 24 k-points, with a search for the band edges over many further k-points): 20 s on 16 vCPUs (AMD EPYC).", "Together these used 14 vCPU-minutes.", "Of these, the runs added for a study of the band edges with spin–orbit coupling (methods run: r²SCAN+SOC) used 5.3 vCPU-minutes.", "A calculation may also rest on runs that weren't added for it."]}}